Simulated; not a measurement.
{"formula": "Li2O", "space_group": "Fm-3m", "property": "refractive index and optical absorption", "method": {"name": "r²SCAN by independent particles, moved to HSE06's gap, without excitons, local fields, phonons or spin–orbit coupling", "program": "dft", "known_error": "In our tests on 54 crystals with direct gaps over 1.2 eV, it missed the refractive index measured below the gap by 3% on average, while Abbe numbers were about a quarter too high, and absorption near the edge was often only half the measured."}, "notes": ["The onsets rest on HSE06's gap, which is too narrow in such oxides, and leave out excitons, which lower a real edge and so take back some of that error: little of it in MgO, and more than all of it in cubic Li₂O.", "The remaining notes are on the crystal's structure and ground state.", "The gap in r²SCAN is typically 20 to 30% too narrow, by our tests."], "values": {"refractive_index_at_long_wavelengths": 1.61, "electronic_permittivity": 2.6, "refractive_index_at_589_nm": 1.63, "abbe_number": 54, "onset_of_direct_absorption_at_1_per_μm_eV": 7.16, "onset_above_band_gap_eV": 0.51, "onset_of_direct_absorption_at_10_per_μm_eV": 7.48, "direct_absorption_at_589_nm_per_μm": 0, "efficiency_of_an_ideal_solar_cell_0.5_μm_thick_by_direct_absorption_percent": 0.0}, "measured": ["The measured optical gap is about 6.6 eV, at an unstated temperature, by optical absorption, taken here to be of the form with space group Fm-3m (quoted by Syrotyuk and Shved, arXiv:1510.06546, 2015).", "The measured electronic permittivity is 2.68, on a single crystal (quoted by Sony and Shukla, arXiv:0801.3308, 2008).", "The measured refractive index is 1.644, for light of 589 nm (quoted by Wikipedia).", "A measured optical gap includes the effect of vibrations, which usually narrow it, by as much as 1 eV in the widest gaps. The exciton's binding lowers it too, and only some calculations include that. It can lie above a calculated one where the gap is indirect or forbidden, or where it is read from a Tauc plot, which depends on the kind of transition that is assumed.", "An index that is measured with visible or near-infrared light lies above its long-wavelength limit, and the more so the nearer the light is to the gap.", "Measured: electronic permittivity 2.68 (infrared reflectivity).", "Measured: refractive index 1.644 (cubic, at 589 nm, 298 K).", "Measured: refractive index 1.644 (at 589.3 nm, 293 K).", "Measured: refractive index 1.64 (at 590 nm)."], "structure": {"cell": {"a": 4.573}, "sites": [["Li", "8c", 0.25, 0.25, 0.25], ["O", "4a", 0, 0, 0]], "relaxed_in": "r²SCAN", "starting_structure": "a measured one from the Crystallography Open Database"}, "ground_state": {"method": "r²SCAN", "program": "dft", "energy_above_hull_meV_per_atom": 0, "magnetic_order": "none"}, "notes_on_the_results": {"notes": ["Every transition is moved up by 0.96 eV, which makes the least direct gap 7.16 eV, as in HSE06. The band gap in HSE06 is 6.65 eV, and without phonons nothing is absorbed between the two.", "The transition across r²SCAN's least direct gap, at Γ, is allowed: its Kane energy 2|p|²/m is 7.0 eV, as a mean over polarisations. That is summed over the 3 transitions within about 0.03 eV of the lowest.", "Up to 14 eV, the mean ε₂, smoothed, has peaks of 4.7 at 8.8 eV, 4.0 at 10.4 eV and 2.7 at 13.2 eV."]}, "run_times": {"this_property": ["HSE06 single point with band energies (3 atoms, 6×6×6 k-mesh, bands at 1 k-point): 9 s on 16 vCPUs (Intel Xeon).", "r²SCAN single point with independent-particle optics, 2 runs (3 atoms, 9×9×9 k-mesh): 4 s (1 k-point for the optics, 6 empty bands) and 6 s (8 empty bands) on 4 vCPUs (Intel Xeon).", "Together these used 3.1 vCPU-minutes."]}}